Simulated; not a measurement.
{"formula": "Sr2Ag2RuO6", "space_group": "C2/m", "property": "magnetic ground state among collinear orders", "method": {"name": "r²SCAN", "program": "dft", "known_error": "On oxides and halides that come out as metals without a U in our tests, it told rightly whether a magnet has a net moment or is an antiferromagnet in 25 of 44, and gave moments to 32 of 38 that have no magnetic order. Its competing phases and elements may have used any of our builds. Put on one zero, their energies agreed within 0.13 meV per atom in nine of ten, but about one magnetic run in fifty ended in another state."}, "notes": ["The moments are spins alone, and a site's is that within a sphere whose radius is about 0.4 of its atom's shortest bond. That holds only a third to three quarters of a 4d or 5d ion's spin.", "A label such as O1 counts that element's sites, in the structure's order.", "The polarisation is averaged over about 0.1 eV.", "Without a U, r²SCAN can turn an insulating oxide or halide with moments into a metal.", "r²SCAN can give a metal moments that are too large, or that the real one lacks, and can choose the wrong order."], "caution": "Some of these results are doubtful; see the notes after them.", "values": {"magnetic_order": "ferromagnetic", "kind_of_order_is_decided_in_this_method": false, "net_moment_μB_per_formula_unit": 2.0, "magnetisation_T": 0.12, "site_moments_μB": {"Ru": 1.05, "O1": 0.13, "O2": 0.05}, "spin_polarisation_at_fermi_level_percent": 98, "whole_band_gap_of_the_insulating_spin_eV": 0.68, "list_of_orders": [{"order": "parallel spins", "energy_meV_per_magnetic_atom": 0}, {"order": "spins opposed in none of the Ru–Ru pairs at 6.03 Å, all at 6.09 Å and all at 6.23 Å", "energy_meV_per_magnetic_atom": 0.4}, {"order": "spins opposed in none of the Ru–Ru pairs at 6.03 Å, none at 6.09 Å and all at 6.23 Å", "energy_meV_per_magnetic_atom": 2.9}, {"order": "spins opposed in all of the Ru–Ru pairs at 6.03 Å, half at 6.09 Å and none at 6.23 Å", "energy_meV_per_magnetic_atom": 6.8}]}, "structure": {"cell": {"a": 6.029, "b": 10.574, "c": 6.229, "beta": 96.87}, "sites": [["Ag", "4g", 0, 0.1362, 0], ["Sr", "4h", 0, 0.3346, 0.5], ["Ru", "2c", 0, 0, 0.5], ["O", "4i", 0.2796, 0, 0.663], ["O", "8j", 0.11, 0.1366, 0.324]], "relaxed_in": "r²SCAN", "starting_structure": "a calculated one from the Alexandria database"}, "ground_state": {"method": "r²SCAN", "program": "dft", "energy_above_hull_meV_per_atom": 146}, "notes_on_the_results": {"notes": ["By their coarse meshes of k-points, the list's energies can be several meV off.", "The magnetic order is undecided, since the lowest states are too close to rank with confidence. One of them has opposed spins and no net moment, and the values are for another.", "This is the lowest state found from 11 collinear starts. The list's distances and energies, per Ru, are from rougher runs with fewer k-points, on the structure relaxed from parallel spins. With the two compared states relaxed and with the full k-points, the best other state lies 3.7 meV per Ru higher. The list leaves out further states, from +7.7 up.", "It is a half-metal, with its gap in the minority spin.", "The ground state leaves out spin–orbit coupling, which is strong on Ru, and can change or remove the moments, and with them the order and any gap."]}}